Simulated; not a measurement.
{"formula": "Y6Sb3As2Se", "space_group": "C2/m", "property": "orbital make-up of the electronic states", "method": {"name": "r²SCAN+rVV10, with Löwdin's projections of the states", "program": "our DFT code", "known_error": "In our tests on 61 crystals, our DFT code and VASP agreed within 0.05 eV on a centre and 1 point on a share nine times in ten, but another choice of orbitals often changes a share by 10 to 60% of itself, and typically moves a centre by 0.1 eV, or by 0.3 for an early metal's d and 0.7 for a metal's p."}, "notes": ["Our DFT code projects the states on free atoms' orbitals, made orthogonal by Löwdin's method, and our own script averages over energy, so counts and shares are approximate.", "A shell's centre is the mean energy of the middle 80% of its filled states, over all its element's atoms, and its marks are the means around their 10% and 90% points. Its count includes its share of the bonds, so a formally empty shell has one too.", "Energies are from the Fermi level, and states are counted down to −17 eV. A shell may have gaps between its marks, so its centre is a mean and needn't be a level. Weight in a distant band can pull a mark far out, and the centre too.", "Densities of states are of both spins, and are converged to about 5%, except beside narrow peaks and in dips. Those at the Fermi level are averaged over about 0.1 eV, so beside a steep edge they take in its tail.", "The rest of the states lies in shells that aren't named, such as most elements' outer s, or in no orbital, as between the atoms. Most metals' empty p shells aren't projected on, so their neighbours' counts and shares take in part of that weight.", "The d shell of Y is wide enough to take in part of the neighbours' states, so its weight in the filled states and at the Fermi level can be too high.", "These states are calculated without spin–orbit coupling, which would split Sb 5p and Se 4p."], "structure": {"cell": {"a": 18.47, "b": 4.225, "c": 8.476, "beta": 103.46}, "sites": [["Y", "4i", 0.1666, 0, 0.5951], ["Y", "4i", 0.1708, 0, 0.0742], ["Y", "4i", 0.4951, 0, 0.2514], ["Sb", "2a", 0, 0, 0], ["Sb", "4i", 0.3354, 0, 0.6665], ["As", "4i", 0.3336, 0, 0.1679], ["Se", "2c", 0, 0, 0.5]], "relaxed_in": "r²SCAN+rVV10", "starting_structure": "a calculated one from the Alexandria database"}, "values": {"filled_shells": {"Y 4d": {"electrons_per_atom": 2.0, "centre_eV": null, "lower_mark_eV": null, "upper_mark_eV": -1.1}, "Sb 5s": {"electrons_per_atom": 1.5, "centre_eV": -9.54, "lower_mark_eV": -9.9, "upper_mark_eV": -8.7}, "Sb 5p": {"electrons_per_atom": 3.9, "centre_eV": -2.61, "lower_mark_eV": -4.1, "upper_mark_eV": -1.5}, "As 4s": {"electrons_per_atom": 1.5, "centre_eV": -11.1, "lower_mark_eV": -11.4, "upper_mark_eV": -10.4}, "As 4p": {"electrons_per_atom": 4.0, "centre_eV": -3.01, "lower_mark_eV": -4.2, "upper_mark_eV": -1.9}, "Se 4p": {"electrons_per_atom": 4.7, "centre_eV": -4.7, "lower_mark_eV": -5.4, "upper_mark_eV": -3.2}}, "states_at_the_fermi_level_per_eV_per_atom": 0.18, "mean_states_per_eV_per_atom_in_ranges_from_the_fermi_level": {"−1.5 to 0 eV": 0.18, "−0.3 to 0 eV": 0.16, "0 to 0.3 eV": 0.24, "0 to 1.5 eV": 0.41}, "shares_at_the_fermi_level_percent": {"Y 4d": 79, "Sb 5p": 9, "As 4p": 5, "Se 4p": 2, "the rest": 5}, "states_at_the_fermi_level_per_eV_per_atom_of_its_element": {"Y 4d": 0.28, "Sb 5s": 0.001, "Sb 5p": 0.067, "As 4s": 0.001, "As 4p": 0.049, "Se 4p": 0.038}}, "ground_state": {"method": "r²SCAN+rVV10", "program": "our DFT code", "energy_above_hull_meV_per_atom": 24, "magnetic_order": "none"}, "notes_on_the_results": {"notes": ["Part of Y 4d lies far down, among the s bands, which pull its lower mark down to −8.6 eV, and can pull its centre too, which comes out at −3.21 eV, so neither is given as a value.", "Within 1.5 eV of the Fermi level the density of states, per eV and atom and averaged over about 0.1 eV, is highest (0.67) at the upper end of that range. Within 1.5 eV of the Fermi level it is lowest (0.096) at −0.70 eV."]}, "run_times": {"this_property": ["Our DFT code, r²SCAN+rVV10 single point with density of states (12 atoms, 405 k-points, 2,048-point k-mesh for the density of states): 1.9 min on 16 vCPUs (AMD EPYC)."]}}